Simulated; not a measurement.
{"formula": "Y2Au2Zn3", "space_group": "C2/m", "property": "optical response and colour of a metal", "method": {"name": "r²SCAN", "program": "dft", "known_error": "In our tests on 21 metals, its reflectance near 633 nm missed the measured one by 4 percentage points in the median, but by 19 to 28 in copper, TiN and AuAl₂, and in an earlier test by 38 in VN."}, "notes": ["The spectrum is that of independent particles, without local fields or spin–orbit coupling. The free electrons' damping isn't calculated, but taken as 0.1 eV. The transitions between bands are smeared by 0.1 eV, and their lifetimes, which would smooth peaks and dips, are left out.", "A reflectance is a flat surface's at normal incidence, and the colour is that of its mirror reflection in daylight. They and ε are means over polarisations. The film is free-standing and has that mean ε, and the sunlight is AM1.5G. The sphere is far smaller than the wavelength, and a value for a range is a mean over photon energy.", "r²SCAN puts the filled d bands of Au too high, so any transitions from them begin too low, in a true metal by some tenths of an eV.", "The lowest plasmon is taken as the first energy at which ε₁ rises through zero with an ε₂ under 2, or under 5 if that zero is sharp. The strongest peak of energy loss can lie far higher. Over 8 eV ε₁ often grazes zero, so the plasmon can be many eV wide, and another zero could have counted. Its energy hasn't been tested against measurement."], "structure": {"cell": {"a": 9.913, "b": 4.485, "c": 6.551, "beta": 110.11}, "sites": [["Y", "4i", 0.3528, 0, 0.232], ["Au", "4i", 0.3458, 0, 0.7677], ["Zn", "2a", 0, 0, 0], ["Zn", "4i", 0.0988, 0, 0.4206]], "relaxed_in": "r²SCAN", "starting_structure": "a calculated one from the Alexandria database"}, "values": {"unscreened_plasma_energy_of_free_electrons_eV": 4.18, "least_unscreened_plasma_energy_over_polarisations_eV": 3.32, "polarisation_of_plasmon_and_onset": "in the direction in which the crystal conducts best", "lowest_plasmon_eV": 12.9, "interband_onset_eV": null, "reflectance_percent": {"450 nm": 53, "550 nm": 59, "633 nm": 65, "650 nm": 66}, "permittivity_at_633_nm": {"ε1": -10, "ε2": 14}, "interband_ε2": {"0.5 eV": 97, "0.75 eV": 65, "1 eV": 44, "1.25 eV": 33, "1.5 eV": 23, "2 eV": 14, "3 eV": 7.6, "5 eV": 6.6}, "plasmonic_quality_−ε1/ε2_at_633_nm": 0.7, "colour_CIELAB": {"L*": 81, "a*": 3, "b*": 7, "C*": 7}, "sunlight_absorbed_by_an_opaque_piece_percent": 34, "daylight_through_a_10_nm_film_percent": 33, "width_of_hyperbolic_range_eV": 0.0, "absorption_of_a_small_sphere_in_water_um2_per_um3": {"400 to 700 nm": 24, "700 to 1350 nm": 4.3}, "mean_interband_ε2_from_800_to_2500_nm": 49}, "ground_state": {"method": "r²SCAN", "program": "dft", "energy_above_hull_meV_per_atom": 30, "magnetic_order": "none"}, "notes_on_the_results": {"notes": ["The free electrons' plasma energy is 4.18 eV (4.9 along b, 4.2 at 43° from a and 3.3 at 23° from c). The plasmon is given for light polarised in the direction in which the crystal conducts best. That polarisation's ε₁ first rises through zero at 3.14 eV, but with an ε₂ of 7.7 that is too damped to count as a plasmon. The lowest zero that is sharp, or has little loss, is the plasmon at 12.90 eV.", "For light polarised in the direction in which the crystal conducts best, the ε₂ of the transitions between bands is already over 1 at 0.3 eV, the lowest energy that is looked at, so no onset is given. A clear window, in which it stays under 1 just above the plasmon, is looked for only where the plasmon lies under 5 eV.", "At 633 nm, by axis, ε is −15 + 18i at 35° from a, −8.3 + 12i at 15° from c and −7.1 + 13i along b. Depending on the polarisation, the reflectance runs from 60 to 71%, a contrast of 10 points by the unrounded values.", "The absorption of a small sphere of it in water has no strong, clear peak between 0.5 and 5 eV, but rises to 60 μm² per μm³ by 5 eV. The sphere's plasmon needs ε₁ near −3.5 and a small ε₂.", "From 3.15 eV to 6.25 eV, ε₁ is negative for one polarisation and positive for another, and that is the widest of several such stretches. But to count as hyperbolic it has to be larger in size than ε₂ in both, and no such range is 0.05 eV wide. Within that stretch it comes nearest at 3.76 eV, where ε is −3.9 + 6.6i nearly perpendicular to the bc plane and 1.5 + 8.8i along b."]}, "run_times": {"this_property": ["r²SCAN single point with independent-particle optics (7 atoms, 480 k-points, 240-point k-mesh for the optics, 99 bands, k·p interpolation between the k-points): 1.9 min on 4 vCPUs (AMD EPYC)."]}}